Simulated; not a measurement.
{"material": "amorphous SiO₂/largely crystalline HfO₂ with an oxide layer of 75% Nb and 25% Y", "family": "dipole layers between amorphous silica and largely crystalline hafnia", "design": {"dopant": "Y", "codopant": "Nb", "share": 75}, "added_cations_1e14_per_cm2": {"Nb": 5.44, "Y": 1.81}, "method": "Learned potentials made this structure. NEP89 quenched the two films, and PET-MAD relaxed them, and then, with every mass set to 25 u, melted the middle of the stack at 5000 K, held it at 3200 K for 4.5 ps, cooled it to 1400 K in 9 ps and then to 100 K, and relaxed it. r²SCAN at 500 eV (PAW, Γ point, dipole correction) then relaxed it for up to 12 steps, towards 0.12 eV/Å. Atoms tagged 0 stayed where the potentials put them, and those tagged 2 moved as one body. The undoped stacks' and crystalline oxides' values were calculated beforehand in the DFT code, with the same PAW files. A threshold shift is the vacuum step of a blank, which is the same stack with a layer of HfO₂, less this stack's.", "check_against_measurements": "This method missed its check: for six elements, differences between mean shifts were 0.32 V off, where 0.25 was allowed and predicting no change gives 0.44. That supports a large change's direction, and not its size. The other quantities are unchecked. No measured shift was compared for Nb. Measured with Y alone, in other stacks: −0.14 V for 0.1 nm of its oxide, and −0.22 V for 0.7 nm (Zheng et al., IEEE Transactions on Electron Devices, 2022).", "limits": "There is no silicon channel, gate metal or fixed charge, and the layer was put at the interface by hand. The potentials have no explicit long-range electrostatics. PET-MAD's energies favour large dipoles more than r²SCAN's do, so it probably exaggerates differences between layers. The slab's free faces can set its gap. The melt's height is fixed by an assumed volume for each oxide, which the added thickness mostly repeats.", "note": "This is one small glass. Its step scatters from glass to glass by 0.6 to 1.2 V, depending on the layer, so only the mean of many is a prediction. A state's shares are as the DFT code divides it among the atoms, and another division would give other shares.", "zero_of_the_shifts": "The blank only adds HfO₂ to HfO₂, which should shift nothing, yet its vacuum step lies 0.26 ± 0.05 V from that of the stack with no layer, for an unknown cause. So the zero of these shifts is unsure by about that much, and those from the blank were mostly more negative than the measured ones. This layer's mean shift is negative from the blank and positive from the stack with no layer, so the calculation doesn't show which way it moves a threshold.", "threshold_shift_of_all_cells_V": {"mean": -0.268, "standard_error": 0.062, "cells": 126, "mean_from_the_stack_with_no_layer": 0.007}, "r2SCAN": {"vacuum_step_hafnia_less_silica_eV": -1.246, "slab_gap_eV": 3.25, "highest_filled_state_shares": {"Si": 0.0, "O": 0.95, "Hf": 0.04, "Nb": 0.01, "Y": 0.01}, "lowest_empty_state_shares": {"Si": 0.0, "O": 0.32, "Hf": 0.04, "Nb": 0.64, "Y": 0.0}, "threshold_shift_V": -0.895, "largest_force_left_eV_per_angstrom": 0.113, "dopants": {"Nb": {"effective_coordination_number": 4.61, "oxygen_bond_angstrom": 1.925, "share_of_its_oxygens_on_Si": 0.12, "share_of_its_oxygens_on_Hf": 0.62}, "Y": {"effective_coordination_number": 4.92, "oxygen_bond_angstrom": 2.238, "share_of_its_oxygens_on_Si": 0.18, "share_of_its_oxygens_on_Hf": 0.64}}, "Si_O_Si_bridges": 43, "oxygens_on_one_Si": 10, "O_O_bonds": 0}, "structure_from_the_learned_potentials": {"cell_angstrom": [10.5, 10.5, 30.0], "elements": "Si Si O O O Si O Si Si O O Si O O Si O O O O O O Si O O Si Si Si Si O O O Si O O O O Si O Si O O O O O Si O O O Si O O Si O Si O O Si O O O Si O Si O O O O O Si O Si O Hf O Hf O O O O O O O O O Hf Hf Hf Hf O O O O O O O Hf Hf Hf O O O O O Hf Hf O O O O Hf O Hf O O O Hf O Hf Hf O Hf O O Hf O O O O Hf Hf Hf O Hf O O O O O Hf O Hf O O O O O O Nb Y O O O Y Nb O O O O O O O O Nb Nb O O Nb O O Nb", "tags": "11010011101110000100101101000010011000100000001101111100010111110011101111111111112121212122211211222122222122221212212212121221212111212111122211111111111111111111111111", "positions_angstrom": [[9.979, 7.085, 12.399], [5.612, 7.453, 9.712], [6.332, 1.3, 5.459], [2.224, 4.929, 13.601], [5.314, 8.679, 8.666], [4.929, 1.329, 6.313], [5.881, 2.649, 10.425], [7.179, 3.682, 10.638], [7.326, 9.683, 16.228], [9.841, 3.925, 7.186], [6.55, 5.03, 11.389], [0.87, 4.458, 12.806], [0.454, 10.223, 15.339], [1.359, 10.039, 5.706], [8.41, 9.022, 7.653], [3.289, 8.158, 5.886], [5.456, 6.79, 6.682], [1.282, 3.287, 11.763], [3.045, 9.826, 7.899], [9.927, 9.384, 7.224], [4.36, 6.574, 10.269], [8.284, 3.799, 7.648], [3.137, 2.544, 10.065], [3.514, 5.308, 15.916], [10.483, 0.13, 6.351], [6.984, 8.763, 13.454], [7.74, 1.018, 6.233], [6.879, 6.454, 7.377], [4.402, 2.863, 6.393], [0.426, 1.409, 7.221], [10.127, 3.842, 13.659], [3.821, 6.833, 6.665], [3.861, 0.31, 5.622], [8.135, 2.395, 14.413], [2.808, 8.136, 16.864], [8.003, 7.577, 7.048], [0.567, 2.962, 7.612], [3.082, 6.84, 8.143], [1.77, 3.421, 10.239], [7.867, 2.301, 7.22], [8.279, 9.181, 9.245], [9.19, 0.723, 5.48], [6.716, 6.516, 8.996], [3.444, 5.372, 6.038], [4.472, 10.071, 8.672], [1.948, 3.514, 7.038], [7.628, 4.817, 13.729], [4.438, 0.262, 10.143], [2.856, 9.693, 6.268], [5.78, 0.175, 20.742], [8.219, 3.12, 11.78], [3.342, 5.745, 9.305], [6.388, 8.187, 10.876], [8.557, 3.492, 13.343], [8.104, 3.951, 9.24], [0.556, 2.949, 9.23], [3.469, 4.04, 6.988], [4.92, 5.224, 13.536], [7.447, 10.14, 7.015], [7.877, 9.449, 12.237], [6.405, 5.588, 12.938], [4.168, 1.643, 12.285], [3.528, 5.645, 14.276], [9.406, 6.906, 13.963], [3.98, 4.497, 8.493], [5.157, 0.792, 7.846], [2.108, 5.034, 10.046], [6.828, 6.181, 16.103], [4.464, 1.813, 10.696], [7.414, 4.981, 6.952], [7.962, 8.614, 10.798], [8.935, 7.37, 11.163], [7.598, 6.39, 20.331], [7.455, 7.82, 18.948], [9.285, 8.834, 18.754], [8.23, 2.476, 18.568], [7.927, 10.229, 19.589], [2.961, 9.765, 14.038], [8.951, 4.42, 16.524], [1.947, 1.831, 14.486], [5.698, 5.61, 20.059], [5.992, 2.704, 20.872], [2.41, 9.569, 24.532], [2.291, 7.937, 20.856], [2.408, 2.885, 23.007], [4.337, 1.538, 20.344], [5.907, 8.134, 23.012], [9.476, 4.076, 18.539], [4.158, 6.73, 22.526], [10.024, 2.033, 16.655], [9.409, 9.565, 24.537], [7.657, 9.252, 22.72], [2.407, 1.509, 24.479], [9.406, 7.782, 20.768], [4.945, 0.711, 18.457], [4.16, 0.22, 24.104], [4.336, 8.866, 15.37], [2.2, 9.258, 18.999], [2.408, 6.759, 24.482], [0.658, 9.252, 22.717], [0.661, 6.731, 22.526], [9.234, 7.214, 17.06], [0.658, 4.002, 22.714], [5.908, 2.886, 23.007], [7.659, 0.218, 24.105], [2.406, 4.317, 24.533], [7.656, 6.732, 22.526], [1.684, 0.145, 17.677], [4.157, 1.481, 22.523], [7.658, 5.469, 24.106], [0.66, 1.48, 22.521], [9.408, 2.885, 23.006], [6.838, 0.733, 16.159], [5.909, 4.314, 24.536], [4.126, 8.451, 19.129], [4.158, 5.469, 24.108], [7.659, 1.481, 22.522], [7.97, 2.342, 16.376], [0.659, 5.468, 24.105], [9.408, 6.756, 24.48], [0.618, 6.608, 20.43], [4.158, 4.003, 22.719], [5.887, 7.948, 20.91], [9.408, 8.135, 23.011], [0.765, 7.769, 18.716], [4.161, 9.255, 22.716], [9.408, 1.505, 24.475], [7.742, 5.118, 18.751], [2.409, 8.135, 23.01], [6.008, 9.326, 19.282], [0.659, 0.22, 24.103], [3.572, 5.75, 18.514], [4.116, 6.798, 20.378], [0.153, 10.13, 19.686], [5.908, 9.563, 24.541], [8.646, 9.75, 17.143], [9.409, 4.315, 24.534], [2.496, 2.719, 20.861], [7.605, 1.534, 20.367], [4.659, 2.287, 14.976], [0.781, 1.356, 20.422], [5.909, 1.503, 24.474], [7.659, 4.003, 22.717], [5.905, 6.754, 24.482], [5.96, 8.932, 16.811], [3.394, 7.268, 14.337], [9.657, 5.235, 20.253], [3.561, 1.114, 14.013], [5.745, 5.105, 17.813], [2.745, 2.474, 16.983], [0.543, 8.269, 12.49], [0.212, 5.69, 12.0], [1.187, 8.398, 14.447], [2.194, 6.335, 16.965], [6.686, 7.159, 13.212], [0.775, 2.901, 19.081], [4.134, 3.178, 18.924], [5.564, 9.424, 13.87], [3.941, 0.237, 16.001], [2.634, 0.278, 20.278], [1.095, 5.143, 18.186], [2.343, 5.324, 20.627], [8.612, 6.2, 15.734], [1.085, 1.162, 16.221], [9.432, 2.273, 20.911], [6.08, 3.148, 16.956], [2.44, 4.009, 19.258], [0.938, 6.447, 15.701], [7.824, 8.942, 14.853], [4.511, 1.908, 16.919]]}, "structure_after_r2SCAN": {"cell_angstrom": [10.5, 10.5, 30.0], "elements": "Si Si O O O Si O Si Si O O Si O O Si O O O O O O Si O O Si Si Si Si O O O Si O O O O Si O Si O O O O O Si O O O Si O O Si O Si O O Si O O O Si O Si O O O O O Si O Si O Hf O Hf O O O O O O O O O Hf Hf Hf Hf O O O O O O O Hf Hf Hf O O O O O Hf Hf O O O O Hf O Hf O O O Hf O Hf Hf O Hf O O Hf O O O O Hf Hf Hf O Hf O O O O O Hf O Hf O O O O O O Nb Y O O O Y Nb O O O O O O O O Nb Nb O O Nb O O Nb", "tags": "11010011101110000100101101000010011000100000001101111100010111110011101111111111112121212122211211222122222122221212212212121221212111212111122211111111111111111111111111", "positions_angstrom": [[10.084, 7.039, 12.239], [5.618, 7.458, 9.715], [6.332, 1.3, 5.459], [2.316, 4.992, 13.474], [5.314, 8.679, 8.666], [4.929, 1.329, 6.313], [5.928, 2.64, 10.326], [7.212, 3.66, 10.605], [7.499, 9.657, 16.078], [9.841, 3.925, 7.186], [6.6, 5.002, 11.348], [0.97, 4.458, 12.712], [0.649, 10.256, 15.186], [1.359, 10.039, 5.706], [8.41, 9.022, 7.653], [3.289, 8.158, 5.886], [5.456, 6.79, 6.682], [1.394, 3.234, 11.737], [3.045, 9.826, 7.899], [9.927, 9.384, 7.224], [4.372, 6.571, 10.27], [8.284, 3.799, 7.648], [3.167, 2.515, 9.952], [3.627, 5.381, 15.786], [10.483, 0.13, 6.351], [7.119, 8.714, 13.371], [7.74, 1.018, 6.233], [6.879, 6.454, 7.377], [4.402, 2.863, 6.393], [0.426, 1.409, 7.221], [10.224, 3.868, 13.574], [3.821, 6.833, 6.665], [3.861, 0.31, 5.622], [8.301, 2.327, 14.277], [3.022, 8.214, 16.726], [8.003, 7.577, 7.048], [0.567, 2.962, 7.612], [3.082, 6.84, 8.143], [1.81, 3.392, 10.196], [7.867, 2.301, 7.22], [8.279, 9.181, 9.245], [9.19, 0.723, 5.48], [6.716, 6.516, 8.996], [3.444, 5.372, 6.038], [4.472, 10.071, 8.672], [1.948, 3.514, 7.038], [7.73, 4.776, 13.664], [4.458, 0.254, 10.139], [2.856, 9.693, 6.268], [6.052, 0.127, 20.498], [8.287, 3.091, 11.705], [3.352, 5.749, 9.304], [6.42, 8.182, 10.872], [8.671, 3.471, 13.247], [8.104, 3.951, 9.24], [0.556, 2.949, 9.23], [3.469, 4.04, 6.988], [5.014, 5.213, 13.464], [7.447, 10.14, 7.015], [8.014, 9.405, 12.168], [6.5, 5.554, 12.89], [4.265, 1.754, 12.193], [3.624, 5.696, 14.163], [9.563, 6.872, 13.81], [3.98, 4.497, 8.493], [5.157, 0.792, 7.846], [2.128, 5.011, 10.029], [7.036, 6.185, 15.975], [4.509, 1.832, 10.6], [7.414, 4.981, 6.952], [8.007, 8.561, 10.753], [8.972, 7.296, 11.059], [7.867, 6.328, 20.111], [7.706, 7.751, 18.719], [9.532, 8.775, 18.538], [8.437, 2.406, 18.378], [8.204, 10.14, 19.409], [3.106, 9.828, 13.894], [9.179, 4.416, 16.349], [2.115, 1.909, 14.379], [5.947, 5.554, 19.856], [6.269, 2.642, 20.641], [2.692, 9.491, 24.289], [2.54, 7.858, 20.613], [2.69, 2.806, 22.764], [4.612, 1.491, 20.116], [6.19, 8.055, 22.769], [9.708, 4.005, 18.348], [4.44, 6.652, 22.283], [10.232, 2.068, 16.524], [9.692, 9.487, 24.294], [7.94, 9.174, 22.476], [2.69, 1.43, 24.236], [9.689, 7.704, 20.501], [5.151, 0.689, 18.234], [4.442, 0.141, 23.861], [4.461, 8.907, 15.247], [2.478, 9.22, 18.785], [2.691, 6.681, 24.239], [0.94, 9.174, 22.473], [0.943, 6.653, 22.282], [9.477, 7.223, 16.882], [0.94, 3.924, 22.471], [6.19, 2.807, 22.764], [7.942, 0.14, 23.862], [2.688, 4.239, 24.29], [7.939, 6.654, 22.283], [1.912, 0.19, 17.538], [4.439, 1.403, 22.28], [7.941, 5.39, 23.862], [0.943, 1.402, 22.278], [9.691, 2.806, 22.763], [7.008, 0.697, 15.965], [6.192, 4.235, 24.293], [4.399, 8.4, 18.936], [4.44, 5.39, 23.864], [7.942, 1.402, 22.279], [8.151, 2.273, 16.233], [0.941, 5.39, 23.861], [9.691, 6.677, 24.236], [0.89, 6.498, 20.18], [4.441, 3.925, 22.475], [6.166, 7.882, 20.682], [9.691, 8.056, 22.768], [1.091, 7.676, 18.447], [4.444, 9.177, 22.472], [9.691, 1.426, 24.232], [7.979, 5.043, 18.556], [2.692, 8.057, 22.766], [6.27, 9.251, 19.066], [0.942, 0.141, 23.86], [3.777, 5.733, 18.318], [4.371, 6.739, 20.156], [0.441, 10.028, 19.483], [6.19, 9.484, 24.298], [8.826, 9.759, 16.974], [9.691, 4.237, 24.291], [2.778, 2.661, 20.602], [7.87, 1.452, 20.149], [4.823, 2.358, 14.855], [1.053, 1.276, 20.183], [6.192, 1.425, 24.231], [7.941, 3.925, 22.474], [6.188, 6.676, 24.238], [6.137, 8.926, 16.676], [3.537, 7.326, 14.153], [9.887, 5.16, 20.068], [3.713, 1.175, 13.902], [5.967, 5.089, 17.643], [2.932, 2.574, 16.89], [0.649, 8.227, 12.275], [0.291, 5.635, 11.844], [1.348, 8.437, 14.208], [2.31, 6.415, 16.871], [6.809, 7.116, 13.15], [1.031, 2.848, 18.87], [4.451, 3.179, 18.708], [5.729, 9.422, 13.771], [4.1, 0.3, 15.832], [2.915, 0.226, 20.076], [1.273, 5.131, 18.044], [2.587, 5.221, 20.409], [8.809, 6.182, 15.585], [1.283, 1.182, 16.083], [9.713, 2.197, 20.668], [6.311, 3.134, 16.781], [2.696, 3.93, 19.006], [1.154, 6.524, 15.525], [7.997, 8.865, 14.742], [4.707, 1.962, 16.781]]}, "run_times": ["melt and quench of 2 cells with the learned potential PET-MAD, 64 runs (170 atoms): 3,307 to 7,091 s each on 4 vCPUs (AMD EPYC, Intel Xeon).", "r²SCAN relaxation, 127 runs (170 atoms): 112 to 1,051 s each on 16 vCPUs (AMD EPYC, Intel Xeon).", "HSE06 single point, 4 runs (170 atoms): 429 to 949 s each on 16 vCPUs (AMD EPYC, Intel Xeon)."]}